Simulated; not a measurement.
{"formula": "RbMgBO3", "space_group": "P2_13", "property": "electronic permittivity and Born charges", "method": {"name": "HSE06 perturbation theory, with the ions held, on the structure from r²SCAN", "program": "dft", "known_error": "In our tests of HSE06 on 19 crystals without moments, the electronic permittivity was typically 2% from the measured one, and at worst 35% too low."}, "notes": ["The indices and the reflectance, at normal incidence, hold well below the gap and above the vibrations, and the polarisability is by Clausius and Mossotti's relation.", "Tensors have x along a and y in the plane of a and b, and a Born tensor is that of the atom at its site's listed position, with a row for each direction of the field.", "The structure's stability wasn't tested in HSE06.", "The remaining notes are on the crystal's structure and ground state.", "The gap in r²SCAN is typically 20 to 30% too narrow, by our tests."], "values": {"electronic_permittivity": 2.42, "refractive_index": 1.56, "principal_refractive_indices": [1.556, 1.556, 1.556], "birefringence": 0.0, "reflectance_below_the_gap": 0.047, "electronic_polarisability_Å3_per_formula_unit": 6.4, "electronic_permittivity_tensor": [[2.42, 0, 0], [0, 2.42, 0], [0, 0, 2.42]], "born_charges_e": [{"site": "Rb", "mean": 1.26, "tensor": [[1.26, 0.1, 0.05], [0.05, 1.26, 0.1], [0.1, 0.05, 1.26]]}, {"site": "Mg", "mean": 1.96, "tensor": [[1.96, -0.17, -0.21], [-0.21, 1.96, -0.17], [-0.17, -0.21, 1.96]]}, {"site": "B", "mean": 1.68, "tensor": [[1.68, -0.63, -0.64], [-0.64, 1.68, -0.63], [-0.63, -0.64, 1.68]]}, {"site": "O", "mean": -1.63, "tensor": [[-1.73, -0.2, 0.41], [-0.23, -1.48, -0.17], [0.45, -0.12, -1.68]]}]}, "structure": {"cell": {"a": 6.936}, "sites": [["Rb", "4a", 0.1079, 0.1079, 0.1079], ["Mg", "4a", 0.39, 0.39, 0.39], ["B", "4a", 0.8531, 0.8531, 0.8531], ["O", "12b", 0.0002, 0.347, 0.7797]], "relaxed_in": "r²SCAN", "starting_structure": "a calculated one from the Materials Project"}, "ground_state": {"method": "r²SCAN", "program": "dft", "energy_above_hull_meV_per_atom": 0, "magnetic_order": "none"}, "run_times": {"this_property": ["HSE06 single point (24 atoms, 3×3×3 k-mesh): 17 s on 16 vCPUs (AMD EPYC).", "HSE06 DFPT permittivity and Born charges with their ground state (24 atoms, 3×3×3 k-mesh, further k-points of its own for the field's response): 51 s on 32 vCPUs (AMD EPYC).", "Together these used 32 vCPU-minutes."]}}